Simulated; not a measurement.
{"material": "amorphous SiO₂/largely crystalline HfO₂ with an oxide layer of 50% Al and 50% Ce, at 10.9×10¹⁴ cations/cm²", "family": "thinner and thicker dipole layers between amorphous silica and largely crystalline hafnia", "design": {"dopant": "Al", "codopant": "Ce", "share": 50, "cations": 12}, "added_cations_1e14_per_cm2": {"Al": 5.44, "Ce": 5.44}, "method": "Learned potentials made this structure. NEP89 quenched the two films, and PET-MAD relaxed them, and then, with every mass set to 25 u, melted the middle of the stack at 5000 K, held it at 3200 K for 4.5 ps, cooled it to 1400 K in 9 ps and then to 100 K, and relaxed it. r²SCAN at 500 eV (PAW, Γ point, dipole correction) then relaxed it for up to 12 steps, towards 0.12 eV/Å. Atoms tagged 0 stayed where the potentials put them, and those tagged 2 moved as one body. The undoped stacks' and crystalline oxides' values were calculated beforehand in the DFT code, with the same PAW files. A threshold shift is the vacuum step of a blank, which is the same stack with a layer of HfO₂, less this stack's. The blank's layer has as many cations as this one. What HSE06 adds to the blank is taken from a blank with eight. No cell was tested for whether bonds still join the silica to the hafnia.", "check_against_measurements": "At this dose the method failed its check. With La, Al and Y, mean shifts from the blank were 0.37 V off, where predicting no shift gives 0.29, though the three came out in the measured order. From the stack with no layer, which wasn't the check's zero, they were 0.20 V off. The measured values were interpolated or scaled from other doses, and the other elements and quantities are unchecked at this one. Measured with Al alone, in other stacks: +40 mV for each 10¹⁴/cm² (Suarez-Segovia et al., IEEE Electron Device Letters), and +0.12 V for 0.56 nm of its oxide (Zheng et al., IEEE Transactions on Electron Devices, 2022). No measured shift was compared for Ce.", "limits": "There is no silicon channel, gate metal or fixed charge, and the layer was put at the interface by hand. The potentials have no explicit long-range electrostatics. PET-MAD's energies favour large dipoles more than r²SCAN's do, so it probably exaggerates differences between layers. The slab's free faces can set its gap. The melt's height is fixed by an assumed volume for each oxide, which the added thickness mostly repeats.", "note": "This is one small glass. Its step scatters from glass to glass by 0.6 to 1.2 V, depending on the layer, so only the mean of many is a prediction. A state's shares are as the DFT code divides it among the atoms, and another division would give other shares.", "zero_of_the_shifts": "The blank only adds HfO₂ to HfO₂, which should shift nothing, yet its vacuum step lies 0.41 ± 0.05 V from that of the stack with no layer, for an unknown cause. So the zero of these shifts is unsure by about that much, and those from the blank were mostly more negative than the measured ones.", "threshold_shift_of_all_cells_V": {"mean": -0.475, "standard_error": 0.065, "cells": 122, "mean_from_the_stack_with_no_layer": -0.058}, "r2SCAN": {"vacuum_step_hafnia_less_silica_eV": -1.554, "slab_gap_eV": 1.113, "highest_filled_state_shares": {"Si": 0.0, "O": 0.95, "Hf": 0.04, "Ce": 0.01, "Al": 0.0}, "lowest_empty_state_shares": {"Si": 0.0, "O": 0.03, "Hf": 0.0, "Ce": 0.97, "Al": 0.0}, "threshold_shift_V": 0.038, "largest_force_left_eV_per_angstrom": 0.119, "dopants": {"Al": {"effective_coordination_number": 4.45, "oxygen_bond_angstrom": 1.816, "share_of_its_oxygens_on_Si": 0.48, "share_of_its_oxygens_on_Hf": 0.43}, "Ce": {"effective_coordination_number": 5.4, "oxygen_bond_angstrom": 2.259, "share_of_its_oxygens_on_Si": 0.39, "share_of_its_oxygens_on_Hf": 0.54}}, "Si_O_Si_bridges": 37, "oxygens_on_one_Si": 22, "O_O_bonds": 0}, "structure_from_the_learned_potentials": {"cell_angstrom": [10.5, 10.5, 30.0], "elements": "Si Si O O O Si O Si Si O O Si O O Si O O O O O O Si O O Si Si Si Si O O O Si O O O O Si O Si O O O O O Si O O O Si O O Si O Si O O Si O O O Si O Si O O O O O Si O Si O Hf O Hf O O O O O O O O O Hf Hf Hf Hf O O O O O O O Hf Hf Hf O O O O O Hf Hf O O O O Hf O Hf O O O Hf O Hf Hf O Hf O O Hf O O O O Hf Hf Hf O Hf O O O O O Hf O Hf O O O O O O O Ce O O O Al O O O Ce O Al Al Al Ce O O O O Al Ce O Ce O O O O Al Ce O", "tags": "110100111011100001001011010000100110001000000011011111000101111100111011111111111121212121222112112221222221222212122122121212212121112121111222111111111111111111111111111111111", "positions_angstrom": [[9.298, 8.155, 12.808], [5.765, 7.552, 9.394], [6.332, 1.3, 5.072], [4.54, 6.606, 9.903], [5.314, 8.679, 8.279], [4.929, 1.329, 5.925], [9.311, 0.053, 21.147], [7.706, 3.423, 10.326], [1.79, 8.368, 13.1], [9.841, 3.925, 6.799], [2.811, 7.196, 12.63], [1.592, 0.871, 12.344], [0.979, 1.282, 10.878], [1.359, 10.039, 5.318], [8.41, 9.022, 7.266], [3.289, 8.158, 5.499], [5.456, 6.79, 6.295], [9.116, 2.611, 10.788], [3.045, 9.826, 7.511], [9.927, 9.384, 6.837], [8.448, 6.787, 12.651], [8.284, 3.799, 7.26], [2.861, 1.793, 12.763], [1.856, 8.708, 14.705], [10.483, 0.13, 5.964], [1.309, 4.458, 15.379], [7.74, 1.018, 5.846], [6.879, 6.454, 6.99], [4.402, 2.863, 6.006], [0.426, 1.409, 6.834], [8.928, 9.056, 11.518], [3.821, 6.833, 6.278], [3.861, 0.31, 5.235], [6.31, 2.703, 10.232], [5.36, 1.323, 12.36], [8.003, 7.577, 6.661], [0.567, 2.962, 7.225], [3.082, 6.84, 7.756], [0.247, 2.658, 10.388], [7.867, 2.301, 6.833], [8.279, 9.181, 8.858], [9.19, 0.723, 5.092], [6.716, 6.516, 8.609], [3.444, 5.372, 5.651], [4.472, 10.071, 8.285], [1.948, 3.514, 6.651], [0.453, 1.262, 13.444], [4.468, 0.18, 9.781], [2.856, 9.693, 5.881], [0.358, 7.741, 12.677], [7.636, 4.58, 11.541], [3.469, 5.809, 8.947], [6.591, 8.188, 10.613], [2.905, 8.352, 15.924], [8.104, 3.951, 8.852], [0.556, 2.949, 8.843], [3.469, 4.04, 6.601], [2.226, 5.311, 21.172], [7.447, 10.14, 6.628], [2.034, 8.155, 17.297], [7.327, 5.646, 12.744], [3.848, 7.186, 15.32], [7.36, 5.108, 15.673], [1.988, 9.802, 12.355], [3.98, 4.497, 8.106], [5.157, 0.792, 7.459], [2.349, 5.354, 9.999], [7.206, 0.264, 10.602], [4.367, 1.912, 13.426], [7.414, 4.981, 6.565], [7.777, 9.325, 10.404], [4.664, 1.104, 14.841], [9.378, 9.189, 19.719], [3.885, 10.367, 19.022], [0.537, 1.281, 20.774], [0.909, 5.301, 18.909], [9.297, 2.531, 21.188], [5.762, 5.251, 21.01], [7.835, 10.351, 16.079], [5.704, 5.363, 15.538], [8.697, 2.031, 14.296], [9.154, 5.923, 18.019], [2.323, 9.534, 24.92], [5.806, 7.827, 21.185], [2.321, 2.849, 23.394], [2.267, 3.936, 19.711], [5.82, 8.098, 23.4], [0.326, 6.926, 17.515], [4.071, 6.695, 22.914], [3.854, 5.13, 19.182], [9.322, 9.53, 24.925], [7.571, 9.217, 23.107], [2.32, 1.473, 24.867], [9.392, 7.825, 21.319], [7.701, 7.918, 19.475], [4.073, 0.184, 24.492], [7.583, 1.321, 20.783], [5.773, 10.103, 15.751], [2.321, 6.724, 24.869], [0.571, 9.217, 23.104], [0.574, 6.696, 22.913], [3.768, 2.489, 19.222], [0.571, 3.967, 23.101], [5.821, 2.85, 23.394], [7.572, 0.183, 24.493], [2.319, 4.282, 24.921], [7.57, 6.697, 22.914], [0.694, 2.668, 19.227], [4.07, 1.446, 22.91], [7.572, 5.433, 24.493], [0.574, 1.445, 22.908], [9.322, 2.849, 23.394], [9.202, 5.297, 20.649], [5.823, 4.278, 24.923], [5.833, 0.04, 20.734], [4.071, 5.433, 24.495], [7.573, 1.445, 22.91], [5.761, 9.038, 19.32], [0.572, 5.433, 24.492], [9.322, 6.72, 24.867], [2.309, 9.103, 19.591], [4.072, 3.968, 23.106], [2.32, 7.853, 21.231], [9.322, 8.099, 23.398], [7.825, 10.431, 19.089], [4.074, 9.22, 23.103], [9.321, 1.469, 24.863], [5.855, 0.745, 17.421], [2.322, 8.1, 23.397], [4.095, 1.17, 20.783], [0.572, 0.184, 24.49], [6.807, 5.751, 18.767], [4.067, 6.46, 20.799], [0.828, 5.865, 15.973], [5.821, 9.527, 24.928], [0.15, 3.325, 15.526], [9.322, 4.28, 24.921], [2.288, 2.601, 21.294], [7.443, 6.371, 20.816], [5.802, 2.517, 21.193], [0.437, 6.361, 20.841], [5.822, 1.468, 24.861], [7.572, 3.968, 23.104], [5.819, 6.719, 24.869], [9.132, 8.818, 14.271], [9.224, 1.714, 17.32], [6.39, 8.449, 14.76], [4.938, 3.186, 16.947], [10.167, 0.949, 15.603], [6.402, 8.456, 17.426], [4.066, 7.885, 19.338], [1.668, 1.014, 16.462], [8.126, 8.537, 15.69], [7.83, 4.784, 14.11], [1.289, 4.682, 13.754], [7.468, 2.467, 19.032], [9.354, 3.835, 18.54], [2.738, 4.02, 15.964], [7.698, 7.087, 17.827], [5.421, 6.96, 14.609], [5.708, 1.102, 10.672], [2.565, 5.156, 12.084], [5.862, 6.222, 13.042], [7.769, 4.037, 16.751], [4.433, 3.507, 13.835], [7.792, 6.659, 15.986], [4.442, 4.072, 15.52], [9.735, 3.33, 13.3], [2.347, 0.07, 21.035], [5.678, 3.938, 18.987], [9.254, 8.311, 17.22], [0.728, 3.788, 11.459], [0.573, 10.308, 19.266], [0.514, 7.812, 19.391], [7.63, 0.976, 17.659], [3.547, 1.394, 17.148], [3.895, 9.596, 16.288]]}, "structure_after_r2SCAN": {"cell_angstrom": [10.5, 10.5, 30.0], "elements": "Si Si O O O Si O Si Si O O Si O O Si O O O O O O Si O O Si Si Si Si O O O Si O O O O Si O Si O O O O O Si O O O Si O O Si O Si O O Si O O O Si O Si O O O O O Si O Si O Hf O Hf O O O O O O O O O Hf Hf Hf Hf O O O O O O O Hf Hf Hf O O O O O Hf Hf O O O O Hf O Hf O O O Hf O Hf Hf O Hf O O Hf O O O O Hf Hf Hf O Hf O O O O O Hf O Hf O O O O O O O Ce O O O Al O O O Ce O Al Al Al Ce O O O O Al Ce O Ce O O O O Al Ce O", "tags": "110100111011100001001011010000100110001000000011011111000101111100111011111111111121212121222112112221222221222212122122121212212121112121111222111111111111111111111111111111111", "positions_angstrom": [[9.052, 7.89, 12.716], [5.725, 7.53, 9.373], [6.332, 1.3, 5.072], [4.512, 6.58, 9.891], [5.314, 8.679, 8.279], [4.929, 1.329, 5.925], [8.709, -0.256, 20.926], [7.604, 3.27, 10.205], [1.474, 8.021, 12.952], [9.841, 3.925, 6.799], [2.572, 6.897, 12.541], [1.268, 0.528, 12.198], [0.764, 1.021, 10.714], [1.359, 10.039, 5.318], [8.41, 9.022, 7.266], [3.289, 8.158, 5.499], [5.456, 6.79, 6.295], [8.995, 2.429, 10.664], [3.045, 9.826, 7.511], [9.927, 9.384, 6.837], [8.074, 6.624, 12.523], [8.284, 3.799, 7.26], [2.583, 1.368, 12.627], [1.498, 8.377, 14.543], [10.483, 0.13, 5.964], [0.899, 4.152, 15.268], [7.74, 1.018, 5.846], [6.879, 6.454, 6.99], [4.402, 2.863, 6.006], [0.426, 1.409, 6.834], [8.875, 8.902, 11.477], [3.821, 6.833, 6.278], [3.861, 0.31, 5.235], [6.227, 2.546, 10.023], [5.163, 1.408, 12.272], [8.003, 7.577, 6.661], [0.567, 2.962, 7.225], [3.082, 6.84, 7.756], [0.13, 2.457, 10.294], [7.867, 2.301, 6.833], [8.279, 9.181, 8.858], [9.19, 0.723, 5.092], [6.716, 6.516, 8.609], [3.444, 5.372, 5.651], [4.472, 10.071, 8.285], [1.948, 3.514, 6.651], [0.109, 0.945, 13.265], [4.401, 0.123, 9.789], [2.856, 9.693, 5.881], [0.063, 7.308, 12.61], [7.483, 4.34, 11.468], [3.444, 5.797, 8.943], [6.526, 8.168, 10.6], [2.483, 8.002, 15.793], [8.104, 3.951, 8.852], [0.556, 2.949, 8.843], [3.469, 4.04, 6.601], [1.615, 5.004, 20.978], [7.447, 10.14, 6.628], [1.533, 7.808, 17.111], [7.044, 5.409, 12.619], [3.481, 6.842, 15.239], [6.986, 4.825, 15.493], [1.594, 9.44, 12.172], [3.98, 4.497, 8.106], [5.157, 0.792, 7.459], [2.316, 5.289, 9.982], [7.152, 0.198, 10.708], [4.028, 1.67, 13.322], [7.414, 4.981, 6.565], [7.727, 9.276, 10.392], [4.294, 0.78, 14.678], [8.788, 8.886, 19.486], [3.281, 10.097, 18.812], [-0.075, 0.981, 20.546], [0.322, 5.026, 18.719], [8.671, 2.237, 20.936], [5.164, 4.977, 20.823], [7.345, 10.061, 15.896], [5.329, 5.034, 15.357], [8.311, 1.739, 14.088], [8.594, 5.724, 17.898], [1.692, 9.224, 24.694], [5.202, 7.544, 20.959], [1.69, 2.54, 23.168], [1.666, 3.656, 19.506], [5.189, 7.788, 23.174], [-0.232, 6.654, 17.325], [3.44, 6.385, 22.688], [3.26, 4.848, 18.998], [8.691, 9.22, 24.699], [6.939, 8.907, 22.881], [1.689, 1.163, 24.641], [8.762, 7.509, 21.08], [7.075, 7.642, 19.258], [3.442, -0.126, 24.266], [6.988, 1.002, 20.564], [5.314, 9.712, 15.608], [1.69, 6.414, 24.644], [-0.06, 8.907, 22.878], [-0.057, 6.386, 22.687], [3.153, 2.201, 19.0], [-0.06, 3.657, 22.876], [5.19, 2.54, 23.169], [6.941, -0.127, 24.267], [1.688, 3.972, 24.695], [6.938, 6.387, 22.688], [0.084, 2.402, 19.026], [3.439, 1.136, 22.685], [6.94, 5.123, 24.267], [-0.058, 1.135, 22.683], [8.69, 2.539, 23.168], [8.602, 4.984, 20.446], [5.191, 3.968, 24.698], [5.223, -0.246, 20.512], [3.44, 5.124, 24.269], [6.941, 1.135, 22.684], [5.164, 8.77, 19.103], [-0.059, 5.123, 24.266], [8.69, 6.41, 24.641], [1.71, 8.809, 19.378], [3.44, 3.658, 22.88], [1.714, 7.546, 21.004], [8.69, 7.789, 23.172], [7.245, 10.136, 18.881], [3.443, 8.91, 22.877], [8.69, 1.159, 24.637], [5.33, 0.39, 17.27], [1.691, 7.79, 23.171], [3.465, 0.875, 20.569], [-0.059, -0.126, 24.264], [6.271, 5.402, 18.57], [3.459, 6.182, 20.584], [0.225, 5.483, 15.847], [5.19, 9.218, 24.703], [-0.197, 2.951, 15.281], [8.691, 3.97, 24.696], [1.678, 2.291, 21.066], [6.851, 6.099, 20.605], [5.183, 2.232, 20.948], [-0.16, 6.066, 20.628], [5.191, 1.158, 24.636], [6.941, 3.658, 22.878], [5.187, 6.409, 24.644], [8.849, 8.556, 14.181], [8.718, 1.401, 17.144], [5.995, 8.148, 14.531], [4.529, 2.875, 16.814], [9.696, 0.608, 15.468], [5.828, 8.138, 17.195], [3.48, 7.613, 19.122], [1.19, 0.676, 16.295], [7.715, 8.259, 15.495], [7.554, 4.545, 13.967], [1.066, 4.452, 13.671], [6.89, 2.164, 18.806], [8.753, 3.587, 18.422], [2.299, 3.78, 15.971], [7.104, 6.789, 17.643], [5.033, 6.644, 14.434], [5.635, 1.02, 10.653], [2.376, 4.831, 12.03], [5.532, 5.882, 12.885], [7.437, 3.743, 16.535], [3.892, 3.257, 13.78], [7.344, 6.397, 15.809], [3.998, 3.821, 15.459], [9.417, 3.004, 13.142], [1.733, -0.236, 20.818], [5.079, 3.62, 18.906], [8.752, 8.096, 17.052], [0.616, 3.525, 11.418], [-0.028, 10.027, 19.039], [-0.056, 7.534, 19.193], [7.103, 0.711, 17.468], [3.085, 1.071, 16.968], [3.411, 9.287, 16.144]]}, "run_times": ["melt and quench of 2 cells with the learned potential PET-MAD, 64 runs (177 atoms): 2,208 to 4,843 s each on 4 vCPUs (AMD EPYC, Intel Xeon).", "r²SCAN relaxation, 127 runs (177 atoms): 506 to 12,526 s each on 16 vCPUs (AMD EPYC, Intel Xeon).", "HSE06 single point, 4 runs (177 atoms): 598 to 713 s each on 16 vCPUs (AMD EPYC).", "r²SCAN relaxation, with no result as it passed its time limit: 21,604 s on 16 vCPUs (AMD EPYC)."]}